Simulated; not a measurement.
{"material": "PtTeSe on ZrSe₂", "family": "stacked monolayers of transition-metal dichalcogenides", "design": {"first": "ZrSe2", "second": "PtTeSe"}, "what": "The band offsets of one monolayer on another. The barrier for an electron is the second sheet's conduction edge less the first's, and for a hole the first's valence edge less the second's. Where a sheet's two faces are of different elements, the one named last faces the other sheet. A polar sheet's free structure may be given either way up. No sheet's stability was tested. Structures are Cartesian, in Å.", "method": "Each free sheet is relaxed in r²SCAN+rVV10 within its structure type, after a rough relaxation in PBEsol. Its band edges against the vacuum are HSE06's, with r²SCAN's shift by spin–orbit coupling. A slightly strained common cell, relaxed in r²SCAN+rVV10, adds the dipole that joining makes. It stands for a twisted or incommensurate stack, on which the spacing and binding depend. The sheets' mixing of states and screening of each other are left out, as are excitons, and an alloy is one ordered cell. All is in VASP, without spin polarisation.", "check_against_measurements": {"summary": "Five measured barriers for electrons, all between dichalcogenides of Mo, W or Pt, were missed by 0.07 eV on average, and the difference between two that share a sheet by 0.13 eV, against 0.29 for predicting no change. Three are differences of excitons' energies that neglect their binding, so are probably too small (Baranowski 2017, Catanzaro 2023, Zhao 2024), one is converted from a valence offset (Li 2021, with Goryca 2019's gaps), and the only one from tunnelling spectra was missed by 0.26 eV (Zhang 2025). No polar sheet, no sheet of Zr, Hf or Pd, and no gap or binding energy was checked.", "properties": {"barrier for electrons": {"bar": "missed, with only five measured junctions and four independent changes, where it asks for six of each (their error in a change was 0.13 eV, against 0.29 for predicting none)", "least_change_taken_as_resolved": "0.3 eV"}}, "failed": {"barrier for holes": "an error in a change of 1.12 eV, against a bar of 0.35 and 1.07 for predicting no change, mostly through three doubtful measurements among nine"}}, "caution": "Some of these results are doubtful; see the notes after them.", "first": {"name": "ZrSe2", "formula": "ZrSe2", "structure_type": "octahedra, like CdI₂", "edges_against_the_facing_vacuum_eV": {"r2SCAN": {"valence": -5.984, "conduction": -5.126}, "HSE06": {"valence": -6.212, "conduction": -4.981}, "HSE06_with_spin_orbit_shift": {"valence": -6.053, "conduction": -4.978}}, "edges_in_this_cell's_zone": ["Γ", "M"], "gap_eV": 1.075, "least_direct_gap_eV": 1.757, "vacuum_rise_from_far_to_facing_side_eV": -0.0, "before_relaxing": {"symbols": ["Se", "Zr", "Se"], "cell": [[3.8896, 0.0, 0.0], [-1.9448, 3.368492, 0.0], [0.0, 0.0, 17.069465]], "positions": [[0.0, 2.245662, 7.0], [0.0, 0.0, 8.534733], [1.9448, 1.122831, 10.069465]]}, "relaxed": {"symbols": ["Se", "Zr", "Se"], "cell": [[3.796468, 0.0, 0.0], [-1.898234, 3.287837, 0.0], [0.0, 0.0, 17.132523]], "positions": [[-0.0, 2.191892, 7.0], [-0.0, 0.0, 8.566262], [1.898234, 1.095946, 10.132523]]}}, "second": {"name": "PtTeSe", "formula": "PtTeSe", "structure_type": "octahedra, like CdI₂", "edges_against_the_facing_vacuum_eV": {"r2SCAN": {"valence": -5.848, "conduction": -4.722}, "HSE06": {"valence": -5.997, "conduction": -4.565}, "HSE06_with_spin_orbit_shift": {"valence": -5.727, "conduction": -4.596}}, "edges_in_this_cell's_zone": ["Γ", "0.82 Å⁻¹ from Γ"], "gap_eV": 1.131, "least_direct_gap_eV": 1.656, "vacuum_rise_from_far_to_facing_side_eV": 0.883, "before_relaxing": {"symbols": ["Se", "Pt", "Te"], "cell": [[3.6608, 0.0, 0.0], [-1.8304, 3.170346, 0.0], [0.0, 0.0, 17.188142]], "positions": [[-0.0, 2.113564, 7.0], [0.0, 0.0, 8.444454], [1.8304, 1.056782, 10.188142]]}, "relaxed": {"symbols": ["Se", "Pt", "Te"], "cell": [[3.832608, 0.0, 0.0], [-1.916304, 3.319136, 0.0], [0.0, 0.0, 16.727501]], "positions": [[-0.0, 2.212757, 7.0], [-0.0, 0.0, 8.309944], [1.916304, 1.106379, 9.727501]]}}, "alignment": "type II, with electrons in ZrSe₂ and holes in PtTeSe, 0.78 eV apart", "barriers_from_first_into_second_eV": {"electron": 0.354, "hole": -0.298}, "stack": {"principal_strains": [[0.0048, 0.0048], [-0.0047, -0.0047]], "spacing_A": 3.347, "rigid_binding_meV_per_A2": 14.64, "rise_of_second_sheet_by_the_dipole_eV": -0.028, "before_relaxing": {"symbols": ["Se", "Zr", "Se", "Se", "Zr", "Se", "Se", "Zr", "Se", "Se", "Zr", "Se", "Se", "Zr", "Se", "Se", "Zr", "Se", "Se", "Zr", "Se", "Se", "Pt", "Te", "Se", "Pt", "Te", "Se", "Pt", "Te", "Se", "Pt", "Te", "Se", "Pt", "Te", "Se", "Pt", "Te", "Se", "Pt", "Te"], "cell": [[10.092431, 0.0, 0.0], [-5.046216, 8.740303, 0.0], [0.0, 0.0, 23.136024]], "positions": [[4.325327, 0.83241, 7.0], [6.487991, 1.248615, 8.566262], [5.046215, 2.913434, 10.132523], [3.604439, 4.578254, 7.0], [5.767103, 4.994459, 8.566262], [4.325327, 6.659278, 10.132523], [0.720887, 2.081024, 7.0], [2.883552, 2.497229, 8.566262], [1.441775, 4.162049, 10.132523], [2.883551, 8.324098, 7.0], [0.0, 0.0, 8.566262], [8.650655, 1.66482, 10.132523], [-1e-06, 5.826868, 7.0], [2.162663, 6.243073, 8.566262], [0.720887, 7.907893, 10.132523], [7.208879, 3.329639, 7.0], [-0.720888, 3.745844, 8.566262], [-2.162664, 5.410664, 10.132523], [-3.604441, 7.075483, 7.0], [-1.441776, 7.491688, 8.566262], [2.162663, 0.416205, 10.132523], [2.472663, 5.580664, 13.408523], [1.751775, 7.661688, 14.718467], [0.31, 5.996868, 16.136024], [5.356215, 3.083435, 13.408523], [4.635327, 5.164459, 14.718467], [3.193552, 3.499639, 16.136024], [8.239767, 0.586205, 13.408523], [7.518879, 2.667229, 14.718467], [6.077104, 1.002409, 16.136024], [-1.131776, 4.332049, 13.408523], [-1.852664, 6.413073, 14.718467], [6.797991, 4.748253, 16.136024], [1.751776, 1.83482, 13.408523], [1.030888, 3.915844, 14.718467], [-0.410888, 2.251024, 16.136024], [-0.410888, 8.077893, 13.408523], [3.91444, 1.418615, 14.718467], [-2.573552, 8.494098, 16.136024], [6.077103, 6.829279, 13.408523], [0.31, 0.17, 14.718467], [3.914439, 7.245483, 16.136024]]}, "relaxed": {"symbols": ["Se", "Zr", "Se", "Se", "Zr", "Se", "Se", "Zr", "Se", "Se", "Zr", "Se", "Se", "Zr", "Se", "Se", "Zr", "Se", "Se", "Zr", "Se", "Se", "Pt", "Te", "Se", "Pt", "Te", "Se", "Pt", "Te", "Se", "Pt", "Te", "Se", "Pt", "Te", "Se", "Pt", "Te", "Se", "Pt", "Te"], "cell": [[10.092431, 0.0, 0.0], [-5.046216, 8.740303, 0.0], [0.0, 0.0, 23.217995]], "positions": [[4.324289, 0.830259, 7.00174], [6.488523, 1.247991, 8.562649], [5.043063, 2.911483, 10.104858], [3.602979, 4.580306, 7.001903], [5.767483, 4.9957, 8.563611], [4.323666, 6.660506, 10.127431], [0.722432, 2.080287, 7.001182], [2.883107, 2.497726, 8.56219], [1.439568, 4.158498, 10.126287], [2.885292, 8.32451, 7.000978], [0.00035, -0.00112, 8.567361], [8.653592, 1.670809, 10.118589], [-0.000156, 5.826253, 7.003873], [2.16211, 6.243701, 8.561809], [0.728981, 7.907666, 10.117685], [7.210206, 3.330574, 7.002107], [-0.718698, 3.745958, 8.56125], [-2.16701, 5.415491, 10.123587], [-3.605787, 7.07541, 7.0], [-1.443272, 7.490419, 8.5629], [2.163911, 0.410145, 10.124624], [2.47149, 5.582024, 13.462759], [1.750642, 7.660733, 14.785716], [0.30864, 5.995972, 16.217995], [5.35956, 3.085664, 13.48087], [4.635242, 5.167416, 14.784066], [3.193934, 3.501676, 16.215298], [8.236502, 0.578399, 13.468857], [7.521037, 2.665601, 14.785989], [6.076185, 1.001885, 16.214096], [-1.126476, 4.328816, 13.466227], [-1.853618, 6.412559, 14.78469], [6.79755, 4.747202, 16.213969], [1.748638, 1.841696, 13.464603], [1.031432, 3.916037, 14.785792], [-0.40818, 2.250415, 16.215093], [-0.41657, 8.077964, 13.469761], [3.91182, 1.418937, 14.785161], [-2.574335, 8.493057, 16.212733], [6.081453, 6.829674, 13.461222], [0.310988, 0.169769, 14.781459], [3.913731, 7.247985, 16.213182]]}}, "notes_on_the_results": {"warnings": ["One barrier is too near zero for this method to settle the type of alignment."]}, "run_times": ["r²SCAN+rVV10 relaxation of a free sheet in VASP, on 8×8 k-points, 2 runs (3 atoms): 278 to 303 s each on 16 vCPUs (AMD EPYC, Intel Xeon).", "r²SCAN and HSE06 bands of a free sheet in VASP, on 12×12 k-points, 2 runs (3 atoms): 87 to 206 s each on 16 vCPUs (AMD EPYC, Intel Xeon).", "r²SCAN bands of a free sheet with spin–orbit coupling in VASP, on 24×24 k-points, 2 runs (3 atoms): 168 to 518 s each on 16 vCPUs (AMD EPYC).", "r²SCAN+rVV10 search for the stack's spacing in VASP, on 2×2 k-points (42 atoms): 923 s on 16 vCPUs (AMD EPYC).", "r²SCAN+rVV10 relaxation of the stack in VASP, on 2×2 k-points (42 atoms): 968 s on 16 vCPUs (AMD EPYC).", "r²SCAN+rVV10 energy and dipole of the stack in VASP, on 2×2 k-points (42 atoms): 542 s on 16 vCPUs (Intel Xeon).", "r²SCAN+rVV10 energy and dipole of the stack's lower sheet in VASP, on 2×2 k-points (21 atoms): 208 s on 16 vCPUs (AMD EPYC).", "r²SCAN+rVV10 energy and dipole of the stack's upper sheet in VASP, on 2×2 k-points (21 atoms): 113 s on 16 vCPUs (AMD EPYC)."]}